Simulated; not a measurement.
{"formula": "C15H10N2OS", "space_group": "P-1", "property": "relaxed structure and formation energy", "method": {"name": "r²SCAN+rVV10", "program": "dft", "known_error": "On molecular and organic crystals with hydrogen in our tests, none with a Hubbard U, it put 14 formation energies 0.1 eV per atom below their measured enthalpies, and made volumes 5% too small, on average. Its competing phases and elements may have used any of our builds. Put on one zero, their energies agreed within 0.13 meV per atom in nine of ten, but about one magnetic run in fifty ended in another state."}, "notes": ["The hull is built from a list of measured and predicted phases of these elements, in the same method. Most of those were relaxed by a learned potential and then loosely by DFT, which in a few left the potential's cell as it was.", "The formation energy leaves out zero-point energy, which matters with so much hydrogen.", "The cohesive energy is relative to free atoms, and not to free molecules.", "An organic compound can lie far above the hull and still keep, since its bonds change only over high barriers.", "The groups are judged by their atoms' distances, and leave out bonds to metals.", "A label such as C1 counts that element's sites, in the structure's order.", "The formation energy is relative to graphite, H₂ molecules, O₂ molecules, N₂ molecules and orthorhombic S₈.", "Our list of phases has no other structure of this formula, so none was compared.", "In a crystal of molecules, the gap in r²SCAN+rVV10 was typically 35 to 45% narrower than by G₀W₀ in our tests."], "values": {"formation_energy_eV_per_atom": 0.018, "energy_above_hull_meV_per_atom": 271, "cohesive_energy_eV_per_atom": 5.31, "band_gap_eV": 2.35, "gap_is_direct": true, "least_direct_gap_eV": 2.35, "density_g_per_cm3": 1.5, "volume_Å3_per_atom": 10.2, "magnetic_order": "none", "covalent_groups_of_non_metals_per_formula_unit": {"C15H10N2OS": 1}, "dimensions_of_bonding": 0, "is_polar": false, "nearest_neighbours_Å": {"C–H": 1.08, "C–N": 1.16, "C–O": 1.35, "C–C": 1.38, "C–S": 1.72}, "neighbours": {"C1, C2, C3, C6, C7, C11, C14 and C15": "1 H at 1.08 to 1.09 Å and 2 C at 1.38 to 1.41 Å (C–C–C 118 to 122°)", "C4": "1 N at 1.31 Å, 1 C at 1.41 Å (N–C–C 121°) and 1 S at 1.74 Å", "C5": "1 N at 1.37 Å and 2 C at 1.40 and 1.41 Å", "C8": "2 C at 1.40 and 1.41 Å (120° apart) and 1 S at 1.72 Å", "C9": "3 C (1 at 1.39, 1 at 1.40 and 1 at 1.50 Å)", "C10": "1 N at 1.16 Å and 1 C at 1.41 Å (N–C–C 177°)", "C12": "1 O at 1.35 Å and 2 C at 1.39 and 1.41 Å", "C13": "2 H at 1.09 Å (108° apart), 1 O at 1.44 Å and 1 C at 1.50 Å (O–C–C 114°)", "H1, H2, H3, H4, H5, H6, H7, H8, H9 and H10": "1 C at 1.08 to 1.09 Å", "O": "2 C at 1.35 and 1.44 Å (118° apart)", "N1": "2 C at 1.31 and 1.37 Å (110° apart)", "N2": "1 C at 1.16 Å", "S": "2 C at 1.72 and 1.74 Å (88° apart)"}, "lowest_mixture_of_other_formulas": [{"formula": "C", "share_of_atoms": 0.517}, {"formula": "(NH4)2S", "space_group": "Fm-3m", "share_of_atoms": 0.379, "formation_energy_eV_per_atom": -0.377, "structure_is_from": "OQMD"}, {"formula": "H2O", "space_group": "R-3", "share_of_atoms": 0.103, "formation_energy_eV_per_atom": -1.067, "structure_is_from": "the Materials Project"}], "energy_above_that_mixture_meV_per_atom": 271}, "structure": {"cell": {"a": 6.918, "b": 8.07, "c": 11.406, "alpha": 87.11, "beta": 77.39, "gamma": 72.16}, "sites": [["C", "2i", 0.0279, 0.2391, 0.4673], ["C", "2i", 0.0494, 0.5453, 0.6831], ["C", "2i", 0.0886, 0.3544, 0.3838], ["C", "2i", 0.1236, 0.0888, 0.8055], ["C", "2i", 0.1122, 0.7732, 0.0408], ["C", "2i", 0.1709, 0.7766, 0.5168], ["C", "2i", 0.1983, 0.6668, 0.9375], ["C", "2i", 0.235, 0.8495, 0.0914], ["C", "2i", 0.2497, 0.5588, 0.6671], ["C", "2i", 0.3194, 0.0381, 0.725], ["C", "2i", 0.3094, 0.6755, 0.5833], ["C", "2i", 0.4063, 0.6401, 0.8857], ["C", "2i", 0.4005, 0.4453, 0.7367], ["C", "2i", 0.4444, 0.8213, 0.0384], ["C", "2i", 0.4728, 0.2814, 0.0641], ["H", "2i", 0.0004, 0.4556, 0.7485], ["H", "2i", 0.137, 0.1602, 0.5183], ["H", "2i", 0.1005, 0.6099, 0.9016], ["H", "2i", 0.2436, 0.3663, 0.3692], ["H", "2i", 0.2193, 0.8679, 0.453], ["H", "2i", 0.3219, 0.3775, 0.8077], ["H", "2i", 0.3105, 0.3064, 0.1077], ["H", "2i", 0.4641, 0.6884, 0.5703], ["H", "2i", 0.4579, 0.1236, 0.9241], ["H", "2i", 0.4759, 0.6518, 0.3225], ["O", "2i", 0.4891, 0.462, 0.2124], ["N", "2i", 0.0903, 0.1893, 0.8991], ["N", "2i", 0.4805, 0.0036, 0.6599], ["S", "2i", 0.0868, 0.9704, 0.218]], "relaxed_in": "r²SCAN+rVV10", "before_relaxation": {"source": "a measured one from the Crystallography Open Database", "space_group": "P-1", "cell": {"a": 7.005, "b": 8.452, "c": 11.685, "alpha": 86.84, "beta": 77.12, "gamma": 71.46}, "sites": [["C", "2i", 0.0126, 0.2409, 0.4617], ["C", "2i", 0.0637, 0.5521, 0.6826], ["C", "2i", 0.071, 0.3522, 0.3828], ["C", "2i", 0.1163, 0.099, 0.8092], ["C", "2i", 0.1174, 0.7699, 0.0397], ["C", "2i", 0.1798, 0.7751, 0.5248], ["C", "2i", 0.2029, 0.6685, 0.9388], ["C", "2i", 0.2361, 0.8439, 0.0873], ["C", "2i", 0.2588, 0.5657, 0.67], ["C", "2i", 0.3133, 0.0484, 0.7283], ["C", "2i", 0.3154, 0.6787, 0.5898], ["C", "2i", 0.4074, 0.6433, 0.8867], ["C", "2i", 0.4077, 0.4565, 0.7388], ["C", "2i", 0.443, 0.8179, 0.0339], ["C", "2i", 0.475, 0.2806, 0.0651], ["H", "2i", 0.0228, 0.4772, 0.7361], ["H", "2i", 0.1034, 0.1765, 0.506], ["H", "2i", 0.1239, 0.6194, 0.9076], ["H", "2i", 0.2016, 0.3629, 0.3735], ["H", "2i", 0.219, 0.8511, 0.4717], ["H", "2i", 0.3329, 0.404, 0.8009], ["H", "2i", 0.3376, 0.298, 0.1018], ["H", "2i", 0.4461, 0.6897, 0.5799], ["H", "2i", 0.477, 0.1337, 0.9352], ["H", "2i", 0.491, 0.6313, 0.3127], ["O", "2i", 0.4865, 0.4548, 0.21], ["N", "2i", 0.0846, 0.1956, 0.8992], ["N", "2i", 0.4697, 0.0148, 0.665], ["S", "2i", 0.0882, 0.9601, 0.2118]]}}, "measured": ["Measured at 297 K: a = 7.005 Å, b = 8.452 Å, c = 11.685 Å, α = 86.84°, β = 77.12° and γ = 71.46° (Moussa et al., RSC Advances, 2022; COD 7244465). The relaxed volume is 7.5% smaller. In the measured cell, the relaxed fractional coordinates put every atom but H within 0.14 Å of its measured place, and every H within 0.30 Å. A measured place of H is often rough, above all where it was found with X-rays, which hardly see H and put it too near the atom that it is bonded to."], "notes_on_the_results": {"notes": ["DFT reaches this structure both by itself and after a learned potential has taken the relaxation's first steps. No distortion of lower symmetry was looked for, except any that an order of spins or orbitals brings, so the crystal may be unstable against one.", "Its volume ends 7% smaller than in the measured structure from which it began. The calculation leaves out thermal and zero-point expansion.", "The strongest bonds, judged by their lengths, form separate C₁₅H₁₀ON₂S groups, and the shortest contact between those is H–H at 2.19 Å. Between atoms other than H it is C–C at 3.24 Å.", "No moments survive from a start with parallel spins.", "The band gap is direct, at a point near k = (0.2, 0.25, 0.5). The valence bands are as high at the zone-boundary point k = (0.5, 0.5, 0.5), to within 0.01 eV. The conduction bands are as low at a point near k = (0.17, 0.27, 0.23), to within 0.01 eV. Here k is in the reciprocal axes of the conventional cell."]}, "run_times": {"relaxation_and_ground_state": ["The learned potential PET-MAD, first guess at the structure, which DFT may not use (58 atoms): 47 s on 4 vCPUs (AMD EPYC).", "r²SCAN+rVV10 single point, 2 runs (58 atoms, 18 k-points, spin-polarised): 15 to 31 s each on 16 vCPUs (Intel Xeon).", "r²SCAN+rVV10 relaxation, 5 runs (58 atoms): from 15 s (18 k-points, 2 steps) to 63 s (18 k-points, 14 steps) on 16 vCPUs (Intel Xeon), summing to 2.9 min.", "r²SCAN+rVV10 single point with band energies, 2 runs (58 atoms, 18 k-points): 23 s (bands at 38 k-points) and 41 s (bands at 96 k-points) on 16 vCPUs (Intel Xeon).", "Together these used 79 vCPU-minutes."]}}